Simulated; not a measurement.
{"series": "CHCCO*, on the clean faces of conductors", "what_changes": "the face", "about": "These values are gathered from the members' own records, and the series may have further members that aren't given here. A pair of members is compared in the methods that have both. The methods disagree on it if two put it in opposite orders, each by more than any stated margin, and it's otherwise too close to tell if one is within that margin. Signs are counted likewise. A percentage is null where the mean size is within the margin. Agreement between methods doesn't show that they're right.", "quantities": [{"quantity": "the energy of 3 CH4(g) + H2O(g) → CHCCO* + 6.5 H2(g), in eV", "methods_and_checks": ["Plane-wave PAW DFT. rev-vdW-DF2 made the structures and vibrations, from starts that learned potentials proposed, and r²SCAN+rVV10, optB88-vdW and RPBE are single points on those structures. optB88-vdW is close kin to rev-vdW-DF2, so their agreement shows little, and RPBE has no dispersion, so it binds large fragments too weakly. A star marks what is adsorbed. Each fragment is alone in its cell on a clean face, where a film that grows is crowded and rough. Energies are electronic, with no zero-point energy unless they say so. Against 9 binding energies of H, O and small molecules on Ru, Rh and Ir, derived from measurements, the mean absolute error was 0.33 eV (29% of the mean size) in rev-vdW-DF2, 0.49 (43%) in r²SCAN+rVV10, 0.33 (29%) in optB88-vdW and 0.29 (25%) in RPBE. In rev-vdW-DF2, all of them were too strong. RPBE's error is mostly that of NH₃ and two alkanes, which it binds too weakly or not at all. In rev-vdW-DF2, 7 differences between them of over 0.2 eV (0.61 on average) were 25% off, and 100% had the right sign. So rev-vdW-DF2 missed our pass mark (0.2 eV and 25%, with differences under 50% off and 85% right in sign). Trends between faces are barely tested. No measured case had a halogen, a precursor or a large ligand, or was on Mo or a compound."], "members": [{"member": "Cu(111)", "rev-vdW-DF2": 5.72, "r²SCAN+rVV10": 6.03, "optB88-vdW": 5.69, "RPBE": 6.71}, {"member": "Rh(100)", "rev-vdW-DF2": 3.37, "r²SCAN+rVV10": 3.73, "optB88-vdW": 3.38, "RPBE": 4.49}], "agreement": {"margin": 0.05, "all methods but RPBE": {"on_each_member's_sign": {"agree": 2, "disagree": 0}, "on_each_pair's_order": {"agree": 1, "disagree": 0}}, "all methods": {"on_each_member's_sign": {"agree": 2, "disagree": 0}, "on_each_pair's_order": {"agree": 1, "disagree": 0}}, "r²SCAN+rVV10 against rev-vdW-DF2": {"on_each_member's_sign": {"agree": 2, "disagree": 0}, "on_each_pair's_order": {"agree": 1, "disagree": 0}, "mean_difference": 0.335, "mean_absolute_difference_as_percent_of_the_mean_size": 7.4, "mean_absolute_difference_in_changes_between_members_as_percent_of_their_mean_size": 2.1}, "optB88-vdW against rev-vdW-DF2": {"on_each_member's_sign": {"agree": 2, "disagree": 0}, "on_each_pair's_order": {"agree": 1, "disagree": 0}, "mean_difference": -0.01, "mean_absolute_difference_as_percent_of_the_mean_size": 0.4, "mean_absolute_difference_in_changes_between_members_as_percent_of_their_mean_size": 1.7}, "RPBE against rev-vdW-DF2": {"on_each_member's_sign": {"agree": 2, "disagree": 0}, "on_each_pair's_order": {"agree": 1, "disagree": 0}, "mean_difference": 1.06, "mean_absolute_difference_as_percent_of_the_mean_size": 23.2, "mean_absolute_difference_in_changes_between_members_as_percent_of_their_mean_size": 5.5}}}]}